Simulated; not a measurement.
{"formula": "Ti3Ni2IrGa3", "space_group": "P-62m", "property": "optical response and colour of a metal", "method": {"name": "r²SCAN", "program": "dft", "known_error": "In our tests on 21 metals, its reflectance near 633 nm missed the measured one by 4 percentage points in the median, but by 19 to 28 in copper, TiN and AuAl₂, and in an earlier test by 38 in VN."}, "notes": ["The spectrum is that of independent particles, without local fields or spin–orbit coupling. The free electrons' damping isn't calculated, but taken as 0.1 eV. The transitions between bands are smeared by 0.1 eV, and their lifetimes, which would smooth peaks and dips, are left out.", "A reflectance is a flat surface's at normal incidence, and the colour is that of its mirror reflection in daylight. They and ε are means over polarisations. The film is free-standing and has that mean ε, and the sunlight is AM1.5G. The sphere is far smaller than the wavelength, and a value for a range is a mean over photon energy.", "These are the figures of the magnetic order that is given, and can change much with that order. The plasma energy and colour can be far off if the moments are false.", "The lowest plasmon is taken as the first energy at which ε₁ rises through zero with an ε₂ under 2, or under 5 if that zero is sharp. The strongest peak of energy loss can lie far higher. Over 8 eV ε₁ often grazes zero, so the plasmon can be many eV wide, and another zero could have counted. Its energy hasn't been tested against measurement."], "caution": "The crystal's structure or ground state is in some doubt; see the notes after the results.", "values": {"unscreened_plasma_energy_of_free_electrons_eV": 2.35, "least_unscreened_plasma_energy_over_polarisations_eV": 1.33, "polarisation_of_plasmon_and_onset": "along c", "lowest_plasmon_eV": 16.69, "interband_onset_eV": null, "reflectance_percent": {"450 nm": 52, "550 nm": 55, "633 nm": 55, "650 nm": 54}, "permittivity_at_633_nm": {"ε1": 15, "ε2": 29}, "interband_ε2": {"0.5 eV": 26, "0.75 eV": 21, "1 eV": 30, "1.25 eV": 23, "1.5 eV": 23, "2 eV": 30, "3 eV": 20, "5 eV": 8.5}, "colour_CIELAB": {"L*": 79, "a*": -1, "b*": 3, "C*": 3}, "sunlight_absorbed_by_an_opaque_piece_percent": 46, "daylight_through_a_10_nm_film_percent": 15, "width_of_hyperbolic_range_eV": 0.0, "absorption_of_a_small_sphere_in_water_um2_per_um3": {"400 to 700 nm": 10, "700 to 1350 nm": 3.7}, "mean_interband_ε2_from_800_to_2500_nm": 24}, "structure": {"cell": {"a": 7.049, "c": 2.955}, "sites": [["Ti", "3f", 0.3778, 0, 0], ["Ni", "2d", "1/3", "2/3", 0.5], ["Ir", "1a", 0, 0, 0], ["Ga", "3g", 0.7003, 0, 0.5]], "relaxed_in": "r²SCAN", "starting_structure": "a calculated one from the Open Quantum Materials Database"}, "ground_state": {"method": "r²SCAN", "program": "dft", "energy_above_hull_meV_per_atom": 72, "magnetic_order": "ferromagnetic"}, "notes_on_the_results": {"notes": ["The free electrons' plasma energy is 2.35 eV (1.3 across c and 3.6 along c). The plasmon is given for light polarised along c, where the crystal conducts best. That polarisation's ε₁ first rises through zero at 0.72 eV, but with an ε₂ of 21 that is too damped to count as a plasmon. The lowest zero that is sharp, or has little loss, is the plasmon at 16.69 eV.", "Up to 8 eV, the mean ε₂ of the transitions between bands has local peaks of 30 at 1.0 eV and 30 at 2.1 eV. For light polarised along c, the ε₂ of the transitions between bands is already over 1 at 0.3 eV, the lowest energy that is looked at, so no onset is given. A clear window, in which it stays under 1 just above the plasmon, is looked for only where the plasmon lies under 5 eV.", "At 633 nm, depending on the polarisation, it reflects 57% across c and 50% along c, a contrast of 7 points.", "The absorption of a small sphere of it in water has no strong, clear peak between 0.5 and 5 eV, but rises to 62 μm² per μm³ by 5 eV. The sphere's plasmon needs ε₁ near −3.5 and a small ε₂.", "From 0.3 eV, the lowest energy that is looked at, to 0.71 eV, ε₁ is negative for one polarisation and positive for another, and that is the widest of several such stretches. But to count as hyperbolic it has to be larger in size than ε₂ in both, and no such range is 0.05 eV wide. Within that stretch it comes nearest at 0.30 eV, where ε is 38 + 53i across c and −79 + 85i along c.", "The remaining notes are on the crystal's structure and ground state.", "DFT often gives a metal weak moments that the real one lacks, so this one's may not be real."]}, "run_times": {"this_property": ["r²SCAN single point with independent-particle optics (9 atoms, 833 k-points, 136 bands, k·p interpolation between the k-points, spin-polarised): 6.3 min on 4 vCPUs (Intel Xeon)."]}}